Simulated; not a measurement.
{"formula": "YMg14Ni", "space_group": "Amm2", "property": "Bader charges", "method": {"name": "r²SCAN, with Bader's analysis of the density", "program": "our DFT code", "known_error": "In our tests on over 100 crystals, our DFT code's and VASP's mean charges of an element differed by 0.01 e in the median, and by about 0.3 e at most, in perchlorates, where our DFT code's match a calculation with all the electrons."}, "notes": ["A Bader charge is not an oxidation state: in a salt it's usually smaller, and in an alloy it also counts how the atoms share the space.", "Our own script averages the atoms' charges, and gives any maximum of the density on a bond between two like atoms of a non-metal or metalloid to those atoms.", "Electrons between the atoms, as in an electride, count as an atom's unless the density has a maximum there."], "caution": "Some of these results are doubtful; see the notes after them.", "values": {"mean_charges_e": {"Y": 1.08, "Mg": null, "Ni": -4.31}, "mean_basin_volumes_Å3": {"Y": 21.1, "Mg": 18.3, "Ni": 52.6}, "electrons_outside_the_atoms_per_formula_unit": null}, "structure": {"cell": {"a": 10.137, "b": 6.111, "c": 11.481}, "sites": [["Y", "2a", 0, 0, 0], ["Mg", "2b", 0.5, 0, 0.0211], ["Mg", "2b", 0.5, 0, 0.5152], ["Mg", "4c", 0.2046, 0, 0.3804], ["Mg", "4c", 0.2624, 0, 0.8552], ["Mg", "4d", 0, 0.2356, 0.7457], ["Mg", "4e", 0.5, 0.2448, 0.2681], ["Mg", "8f", 0.2477, 0.2473, 0.61], ["Ni", "2a", 0, 0, 0.5434]], "relaxed_in": "r²SCAN", "starting_structure": "a calculated one from the Alexandria database"}, "ground_state": {"method": "r²SCAN", "program": "our DFT code", "energy_above_hull_meV_per_atom": 74, "magnetic_order": "none"}, "notes_on_the_results": {"notes": ["The density has maxima away from the nuclei, whose 2.70 electrons per formula unit belong to no atom.", "Some are so faint that a small change of the density could remove them. Mg has +0.42 e with them and about +0.28 without, so its charge is not settled.", "The basins leave out 7% of the cell, where the density is under 0.001 electrons per bohr³ or belongs to no atom.", "The remaining notes are on the crystal's structure and ground state.", "Learned potentials relaxed some other structures of this formula and put them higher, and DFT didn't calculate them, so one may still be lower."]}, "run_times": {"this_property": ["Our DFT code, r²SCAN single point with Bader charges (16 atoms, 648 k-points): 64 s on 16 vCPUs (AMD EPYC)."]}}